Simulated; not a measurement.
{"formula": "Sr3N2", "space_group": "R-3c", "property": "band gap under pressure", "method": {"name": "r²SCAN, from cells of slightly less and more volume with the shape and atoms relaxed, at 0 K", "program": "dft", "known_error": "In our tests of r²SCAN on nine mostly stiff crystals without moments, the gap's dE/d ln V was on average 1.0 eV from the measured one and its dE/dP 7 meV per GPa, though a soft crystal's error per GPa can be many times that."}, "structure": {"cell": {"a": 6.627, "c": 17.766}, "sites": [["Sr", "18e", 0.299, 0, 0.25], ["N", "12c", 0, 0, 0.1461]], "relaxed_in": "r²SCAN", "starting_structure": "a calculated one from the Alexandria database"}, "values": {"gap_slope_with_pressure_meV_per_GPa": 41.0, "gap_slope_with_log_volume_eV": -2.36, "least_direct_gap_slope_with_log_volume_eV": -2.5, "hydrostatic_bulk_modulus_GPa": 57.7}, "ground_state": {"method": "r²SCAN", "program": "dft", "energy_above_hull_meV_per_atom": 37, "band_gap_eV": 0.57, "magnetic_order": "none"}, "notes_on_the_results": {"notes": ["With 2% less and more volume (steps of 0.02 in ln V), and the shape and atoms relaxed, the pressure changes by +1.20 and −1.11 GPa, which is a bulk modulus of 57.7 GPa. Each 1% of volume changes a by 0.29% and c by 0.43%.", "The r²SCAN gap changes by +48 meV when squeezed and by −47 meV when stretched, so dE/d ln V is −2.36 eV and dE/dP is 41.0 meV per GPa.", "The least direct gap changes by +51 meV when squeezed and by −49 meV when stretched, so its dE/d ln V is −2.50 eV and its dE/dP is 43.3 meV per GPa.", "The remaining notes are on the crystal's structure and ground state.", "Another structure of this formula, one from the Materials Project in space group Ia-3, lies 17 meV per atom below the crystal.", "At its size, the gap in r²SCAN is typically 20 to 40% too narrow, by our tests, and can be under half the real one."]}, "run_times": {"this_property": ["r²SCAN relaxation in a fixed cell, 5 runs (10 atoms, 6×6×6 k-mesh): from 4 s (2 steps) to 7 s (1 step) on 16 vCPUs, summing to 27 s.", "r²SCAN single point with band energies, 3 runs (10 atoms, 100 k-points, bands at 26 k-points): 9 to 11 s each on 4 vCPUs (Intel Xeon), summing to 29 s.", "Together these used 9.1 vCPU-minutes."]}}